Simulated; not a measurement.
{"formula": "Sc2Co3Ir", "space_group": "R-3m", "property": "Bader charges", "method": {"name": "r²SCAN, with Bader's analysis of the density", "program": "our DFT code", "known_error": "In our tests on over 100 crystals, our DFT code's and VASP's mean charges of an element differed by 0.01 e in the median, and by about 0.3 e at most, in perchlorates, where our DFT code's match a calculation with all the electrons."}, "notes": ["A Bader charge is not an oxidation state: in a salt it's usually smaller, and in an alloy it also counts how the atoms share the space.", "Our own script averages the atoms' charges, and gives any maximum of the density on a bond between two like atoms of a non-metal or metalloid to those atoms.", "Electrons between the atoms, as in an electride, count as an atom's unless the density has a maximum there.", "The values leave out spin–orbit coupling.", "The remaining notes are on the crystal's structure and ground state.", "r²SCAN puts the magnetic metals Cr, Fe and Co too low in energy beside many of their compounds, so one that has been made can seem unstable, most of all where that element is among its competing phases.", "r²SCAN can give a metal moments that are too large, or that the real one lacks, and can choose the wrong order."], "structure": {"cell": {"a": 4.797, "c": 13.105}, "sites": [["Sc", "6c", 0, 0, 0.382], ["Co", "9d", 0.5, 0, 0.5], ["Ir", "3a", 0, 0, 0]], "relaxed_in": "r²SCAN", "starting_structure": "a calculated one from the Alexandria database"}, "values": {"mean_charges_e": {"Sc": 1.54, "Co": -0.44, "Ir": -1.77}, "mean_basin_volumes_Å3": {"Sc": 10.6, "Co": 14.3, "Ir": 23.1}}, "ground_state": {"method": "r²SCAN", "program": "our DFT code", "energy_above_hull_meV_per_atom": 18, "magnetic_order": "ferromagnetic"}, "run_times": {"this_property": ["Our DFT code, r²SCAN single point with Bader charges (6 atoms, 1,296 k-points, spin-polarised): 83 s on 4 vCPUs (AMD EPYC)."]}}